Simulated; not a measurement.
{"material": "amorphous Cu₅₂Mo₄₈", "family": "amorphous metals", "design": {"base": "Cu", "second": "Mo", "second_percent": 48, "third": null, "third_percent": 0, "fourth": null, "fourth_percent": 0}, "nominal_atomic_percent": {"Cu": 52.0, "Mo": 48.0}, "method": "One cell of this glass, which learned potentials quenched from the melt and DFT then relaxed. One cell's values scatter about the glass's. So fast a quench leaves more disorder than a real glass has, and the composition may really crystallise or unmix. VASP then calculated the cells in r²SCAN at one k-point, without spin. A cell counts as relaxed if no force is over 0.15 eV/Å. For the moduli, our DFT code relaxed the atoms of this cell further, to a tolerance of 0.01 eV/Å, in r²SCAN at one k-point, at VASP's volume and with spin treated as in VASP. No atom moved by more than 0.06 Å. Our DFT code then relaxed the atoms again under each of six strains, at ±1%. A cell gives no moduli if an atom then moves by over 0.15 Å. One k-point is coarse for a metal, so a finer mesh could move the moduli either way. The moduli are Voigt's averages, an upper bound. Neighbours are counted within the mean of their solid-angle shells, and their means are over the atoms. The mean bond length averages each kind of bond's median. The formation energy is from the elements' crystals and molecules, whose runs had their own cutoff and k-meshes, with no correction.", "check_against_measurements": {"summary": "Against measurements on amorphous metals, this method's mean error, and its root-mean-square error in a change, were: density 3% high and 9% (31 cases); Young's modulus 9% low and 17% (58 cases, and 2 with no value). Over amorphous materials of all sorts, they were 1% high and 2% for 50 bond lengths, and 1% high and 13% for 53 coordination numbers. No formation energy or thermal conductivity was compared. Magnetisations were compared almost only for alloys rich in Fe, Co and Ni. The spins start parallel, so a dilute alloy can keep a moment here and really be no ferromagnet, as Co₄₅Y₅₅ did, with 0.12 T. Moduli for which DFT relaxed the atoms under strain, as here, weren't compared with measurements. In those that were, a learned potential proposed how the atoms shift, which relaxes them less fully, and so gives stiffer values. So this record's method is probably further below measured moduli, on average, than that comparison shows.", "properties": {"density": {"bar": "missed, with an error in a change of 9%, against a bar of 5.5% and 80% for predicting no change", "least_change_taken_as_resolved": "10%"}, "Young's modulus": {"bar": "unchecked", "least_change_taken_as_resolved": "22%"}}}, "caution": "Some of these results are doubtful; see the notes after them.", "atoms_in_the_cell": {"Cu": 52, "Mo": 48}, "density_g_per_cm3": 9.488, "youngs_modulus_gpa": 104.154, "mean_coordination": 12.48, "mean_bond_length_angstrom": 2.703, "formation_energy_ev_per_atom": 0.281, "bulk_modulus_gpa": 189.48, "shear_modulus_gpa": 36.976, "failures": [], "structure_from_the_learned_potential": {"cubic_cell_side_angstrom": 11.135, "positions_angstrom": {"Cu": [[10.416, 1.097, 0.646], [3.418, 5.877, 2.224], [5.951, 7.596, 5.731], [1.42, 1.239, 7.262], [11.067, 8.806, 4.245], [1.716, 1.024, 1.464], [2.724, 4.901, 8.407], [1.195, 4.943, 1.284], [3.815, 7.596, 8.799], [10.973, 0.82, 9.222], [2.921, 6.402, 10.889], [3.857, 1.775, 0.04], [8.124, 0.737, 8.16], [10.443, 3.428, 0.632], [4.842, 9.623, 2.12], [2.038, 6.096, 6.423], [1.069, 3.116, 8.742], [4.897, 9.03, 10.564], [1.481, 7.077, 8.741], [1.913, 7.526, 4.412], [7.139, 8.046, 10.183], [5.681, 6.096, 3.3], [1.416, 2.774, 11.03], [0.207, 9.025, 1.733], [2.417, 8.805, 10.338], [2.602, 8.077, 1.532], [9.371, 8.441, 0.063], [5.302, 6.446, 10.24], [3.948, 6.003, 4.955], [3.19, 10.521, 0.557], [3.423, 4.112, 10.555], [3.547, 2.417, 8.699], [5.109, 7.431, 1.283], [9.951, 6.876, 9.257], [4.141, 7.902, 3.593], [7.862, 0.883, 0.58], [9.169, 10.328, 1.697], [7.668, 5.687, 9.831], [0.613, 7.417, 11.114], [7.081, 9.317, 1.021], [4.528, 6.012, 7.188], [0.568, 6.829, 2.536], [6.419, 7.059, 8.107], [5.567, 0.068, 0.517], [4.41, 0.102, 9.402], [0.857, 5.135, 10.079], [9.155, 10.663, 10.196], [2.113, 0.782, 9.778], [0.706, 10.444, 11.105], [9.002, 2.079, 9.946], [9.761, 4.32, 9.543], [6.774, 10.525, 9.665]], "Mo": [[5.291, 9.466, 7.716], [10.937, 5.243, 7.482], [10.077, 10.621, 6.99], [8.992, 1.907, 2.844], [8.785, 8.292, 5.694], [10.077, 2.462, 7.398], [7.273, 3.928, 3.327], [7.815, 3.62, 7.962], [4.512, 3.803, 3.742], [7.546, 6.47, 1.487], [5.555, 4.257, 8.859], [2.1, 9.89, 8.077], [7.892, 3.73, 0.561], [5.861, 1.792, 7.46], [9.45, 3.898, 5.246], [6.93, 10.51, 6.103], [10.982, 9.181, 9.065], [9.177, 7.851, 2.798], [2.378, 9.989, 3.208], [5.579, 4.615, 0.902], [2.507, 1.658, 4.544], [8.576, 6.073, 7.112], [1.122, 3.583, 5.984], [0.023, 0.114, 3.056], [1.829, 4.807, 3.981], [3.769, 3.568, 6.307], [0.008, 8.011, 6.867], [6.04, 2.328, 1.719], [6.176, 2.156, 9.986], [3.325, 8.465, 6.342], [9.063, 10.536, 4.377], [9.731, 5.918, 0.502], [3.016, 3.235, 1.933], [9.821, 4.874, 2.753], [6.899, 8.677, 3.558], [0.439, 2.904, 3.08], [10.771, 6.198, 5.008], [7.917, 6.169, 4.421], [10.857, 1.35, 5.186], [1.541, 10.341, 5.546], [4.571, 10.14, 4.785], [5.479, 1.662, 4.818], [6.364, 4.348, 5.876], [3.838, 0.374, 6.77], [6.907, 0.128, 3.085], [4.048, 0.947, 2.643], [8.44, 8.98, 8.112], [8.07, 1.774, 5.566]]}}, "structure_relaxed_by_dft": {"cubic_cell_side_angstrom": 11.145, "positions_angstrom": {"Cu": [[10.542, 0.887, 0.528], [3.295, 5.906, 2.231], [5.868, 7.695, 5.783], [1.461, 1.309, 7.236], [11.04, 8.916, 4.276], [1.764, 1.007, 1.331], [2.859, 5.032, 8.4], [1.052, 4.929, 1.258], [4.041, 7.294, 8.816], [10.993, 0.725, 9.127], [3.135, 6.3, 10.921], [3.976, 1.819, 0.067], [8.214, 0.756, 8.055], [10.009, 3.189, 0.859], [4.862, 9.61, 2.096], [1.942, 6.055, 6.423], [1.202, 3.198, 8.713], [5.204, 8.942, 10.479], [1.593, 7.2, 8.683], [1.86, 7.592, 4.423], [7.559, 8.084, 10.151], [5.6, 6.066, 3.224], [0.978, 2.826, 11.096], [0.198, 9.115, 1.758], [2.766, 8.727, 10.243], [2.588, 8.125, 1.489], [9.577, 8.484, 0.171], [5.701, 6.445, 10.413], [3.904, 6.021, 4.969], [3.312, 10.53, 0.509], [3.044, 3.936, 10.487], [3.634, 2.388, 8.676], [5.055, 7.401, 1.303], [9.995, 6.908, 9.271], [4.084, 7.896, 3.583], [7.982, 1.044, 0.69], [9.143, 10.359, 1.704], [7.901, 5.693, 9.672], [0.738, 7.526, 11.056], [7.136, 9.187, 1.059], [4.751, 5.835, 7.091], [0.54, 6.879, 2.491], [6.435, 7.178, 8.176], [5.74, 0.004, 0.472], [4.319, 0.048, 9.472], [0.919, 5.282, 10.025], [9.004, 10.612, 10.213], [2.085, 0.976, 9.872], [0.949, 10.258, 10.988], [9.033, 1.999, 9.927], [9.952, 4.168, 9.712], [6.724, 10.626, 9.446]], "Mo": [[5.109, 9.508, 7.741], [10.808, 5.225, 7.53], [10.086, 10.583, 6.859], [8.921, 1.953, 2.992], [8.745, 8.316, 5.582], [10.131, 2.52, 7.421], [7.196, 3.982, 3.216], [7.896, 3.623, 7.994], [4.466, 3.802, 3.793], [7.576, 6.399, 1.452], [5.571, 4.248, 8.984], [1.994, 9.989, 8.185], [7.647, 3.839, 0.363], [5.877, 1.786, 7.475], [9.368, 3.951, 5.251], [6.857, 10.471, 6.12], [10.868, 9.221, 9.019], [9.16, 7.872, 2.8], [2.375, 10.036, 3.187], [5.204, 4.42, 0.848], [2.497, 1.678, 4.522], [8.512, 6.086, 7.015], [0.96, 3.605, 5.933], [0.072, 0.17, 3.019], [1.759, 4.868, 3.974], [3.559, 3.495, 6.293], [11.14, 7.995, 6.868], [5.984, 2.268, 1.779], [6.269, 2.14, 10.013], [3.163, 8.442, 6.5], [9.009, 10.579, 4.313], [9.796, 5.935, 0.5], [2.925, 3.255, 1.929], [9.82, 4.905, 2.767], [6.834, 8.654, 3.584], [0.434, 2.892, 3.06], [10.731, 6.236, 4.948], [7.819, 6.142, 4.397], [10.849, 1.322, 5.179], [1.612, 10.354, 5.574], [4.565, 10.088, 4.758], [5.415, 1.609, 4.933], [6.4, 4.157, 5.873], [3.815, 0.355, 6.779], [6.845, 0.113, 3.101], [4.067, 0.923, 2.666], [8.388, 9.052, 7.951], [8.067, 1.774, 5.5]]}}, "notes_on_the_results": {"known_limit": "A later test found that the cells of amorphous Cu₅₂Mo₄₈ have partly unmixed. On average, Cu is 69% of the atoms in a cell's richer half and 33% in the other, where a random mix would give about 60% and 44%. The means over the cells may therefore depend on their size, and needn't be a uniform film's."}, "run_times": ["tight r²SCAN relaxation in our DFT code, 6 runs (100 atoms): 36 to 82 s each on 16 vCPUs (AMD EPYC, Intel Xeon).", "r²SCAN relaxations in our DFT code at a strain of each sign, 22 runs (100 atoms): 56 to 241 s each on 16 vCPUs (AMD EPYC, Intel Xeon)."]}